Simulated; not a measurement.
{"formula": "LaNiAl", "space_group": "Pnma", "property": "Bader charges", "method": {"name": "r²SCAN, with Bader's analysis of the density", "program": "our DFT code", "known_error": "In our tests on over 100 crystals, our DFT code's and VASP's mean charges of an element differed by 0.01 e in the median, and by about 0.3 e at most, in perchlorates, where our DFT code's match a calculation with all the electrons."}, "notes": ["A Bader charge is not an oxidation state: in a salt it's usually smaller, and in an alloy it also counts how the atoms share the space.", "Our own script averages the atoms' charges, and gives any maximum of the density on a bond between two like atoms of a non-metal or metalloid to those atoms.", "Electrons between the atoms, as in an electride, count as an atom's unless the density has a maximum there."], "caution": "The crystal's structure or ground state is in some doubt; see the notes after the results.", "values": {"mean_charges_e": {"La": 1.16, "Ni": -1.71, "Al": 0.55}, "mean_basin_volumes_Å3": {"La": 22.3, "Ni": 22.4, "Al": 15.0}}, "structure": {"cell": {"a": 7.075, "b": 4.442, "c": 7.604}, "sites": [["La", "4c", 0.0578, 0.25, 0.1618], ["Ni", "4c", 0.2855, 0.25, 0.873], ["Al", "4c", 0.1242, 0.25, 0.5623]], "relaxed_in": "r²SCAN", "starting_structure": "a guess, made by putting other elements into another crystal's structure, and relaxing or resizing it with learned potentials"}, "ground_state": {"method": "r²SCAN", "program": "our DFT code", "energy_above_hull_meV_per_atom": 29, "magnetic_order": "none"}, "notes_on_the_results": {"notes": ["The remaining notes are on the crystal's structure and ground state.", "The crystal lies 29 meV per atom above another structure of this formula, one from OQMD in space group C2/m."]}, "run_times": {"this_property": ["Our DFT code, r²SCAN single point with Bader charges (12 atoms, 400 k-points): 30 s on 16 vCPUs (Intel Xeon)."]}}